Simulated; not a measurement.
{"material": "Si₀.₃₇₅Ge₀.₆₂₅/Si₀.₆₈₇₅Ge₀.₃₁₂₅ on Si(001)", "family": "junctions of silicon, germanium and tin", "design": {"substrate": "Si", "face": "001", "first": "Si0.375Ge0.625", "second": "Si0.6875Ge0.3125"}, "junction": "Si₀.₃₇₅Ge₀.₆₂₅/Si₀.₆₈₇₅Ge₀.₃₁₂₅ on Si(001)", "substrate": "Si", "face": "001", "method": "VASP. Each layer is strained to the substrate's lattice and relaxed in r²SCAN+rVV10. Its band edges are HSE06's, plus the shift that spin–orbit coupling gives the valence edge in r²SCAN. A superlattice of the two, relaxed in r²SCAN, lines them up. An alloy's conduction edge is the centre of its lowest unfolded valley. Its valence edge comes from the centre of its cell's three top levels, split again by the standard three-band formula, with its parents' calculated splitting under this strain and the cell's own strength of spin–orbit coupling.", "check_against_measurements": {"summary": "Against 19 measured junctions on (001), the barrier for holes missed by 0.10 eV on average, which passed narrowly. Most were measured by only one laboratory each, 17 have pure silicon as one side, and only three differ in tin, by up to 10%. The four barriers for electrons all join silicon to alloys with at most 35% germanium, so those in germanium-rich or tin alloys are unchecked, as are junctions of germanium with its tin alloys, the (110) face and the gaps.", "properties": {"barrier for holes": {"bar": "met", "least_change_taken_as_resolved": "0.2 eV"}, "barrier for electrons": {"bar": "missed, with only four measured junctions against the six needed, though those were 0.05 eV off on average", "least_change_taken_as_resolved": "0.2 eV"}}}, "limits": "The atoms are at rest and the interfaces abrupt. Each layer is taken as coherent and uniform, whether or not it could be grown so. This method's gaps are mostly too small, by up to about 0.3 eV in cubic III–V compounds, 0.5 in cubic II–VI ones and 0.9 in ZnO, so it can close a narrow gap that is really open. Against the centre of the top levels in cells of 256 atoms, in r²SCAN without spin–orbit coupling, an alloy's valence edge was mostly within 0.04 eV, but up to 0.12 too low in alloys of very unlike anions, whose highest, partly localised level lay up to 0.18 above it. The small cell also mixes the valleys, so the conduction edge can lie 0.3 eV above the cell's lowest level, and is then uncertain by about 0.1.", "definition": "A barrier is the step in energy that a carrier meets in passing from the first layer into the second, as the mean of the superlattice's two interfaces. For electrons it is the second layer's conduction edge less the first's, and for holes the first layer's valence edge less the second's.", "barriers_eV": {"HSE06": {"electrons": -0.125, "holes": 0.303}, "HSE06 with spin–orbit coupling": {"electrons": -0.125, "holes": 0.328}}, "alignment_as_calculated": "of type II, with electrons in the second layer and holes in the first, whose edges lie 0.57 eV apart, though its smaller barrier is near enough to zero for the method's error to change the type", "first_layer": {"material": "Si0.375Ge0.625", "cell": "one special quasirandom structure of 32 atoms", "unstrained_a_by_Vegards_law_A": 5.568, "mean_strain_in_plane_percent": -2.44, "strain_along_growth_axis_percent": 1.58, "mean_tensile_stress_in_plane_GPa": -4.0, "mean_bond_lengths_A": {"Ge–Ge": 2.414, "Si–Ge": 2.374, "Si–Si": 2.342}, "band_gap_eV": {"HSE06": 0.762, "HSE06 with spin–orbit coupling": 0.693}, "HSE06_valleys_above_conduction_edge_eV": {"Δ": [0.0, 0.0, 0.35], "X": [0.14, 0.14, 0.43], "L": [0.5, 0.47, 0.49, 0.51], "Γ": [1.54]}, "splitting_of_top_two_valence_bands_from_its_parents_under_this_strain_eV": 0.109, "small_cells_own_highest_level_above_the_valence_edge_eV": 0.002, "structure_before_relaxing": {"cell_A": [[7.682, 0.0, 0.0], [0.0, 7.682, 0.0], [0.0, 0.0, 11.398]], "symbols": ["Si", "Ge", "Ge", "Ge", "Ge", "Ge", "Si", "Ge", "Si", "Ge", "Si", "Ge", "Ge", "Ge", "Ge", "Ge", "Si", "Si", "Si", "Ge", "Ge", "Ge", "Ge", "Si", "Si", "Ge", "Ge", "Si", "Ge", "Si", "Ge", "Si"], "positions_A": [[0.0, 0.0, 0.712], [1.92, 0.0, 2.137], [1.92, 1.92, 3.562], [0.0, 1.92, 4.987], [0.0, 0.0, 6.411], [1.92, 0.0, 7.836], [1.92, 1.92, 9.261], [0.0, 1.92, 10.686], [0.0, 3.841, 0.712], [1.92, 3.841, 2.137], [1.92, 5.762, 3.562], [0.0, 5.762, 4.987], [0.0, 3.841, 6.411], [1.92, 3.841, 7.836], [1.92, 5.762, 9.261], [0.0, 5.762, 10.686], [3.841, 0.0, 0.712], [5.762, 0.0, 2.137], [5.762, 1.92, 3.562], [3.841, 1.92, 4.987], [3.841, 0.0, 6.411], [5.762, 0.0, 7.836], [5.762, 1.92, 9.261], [3.841, 1.92, 10.686], [3.841, 3.841, 0.712], [5.762, 3.841, 2.137], [5.762, 5.762, 3.562], [3.841, 5.762, 4.987], [3.841, 3.841, 6.411], [5.762, 3.841, 7.836], [5.762, 5.762, 9.261], [3.841, 5.762, 10.686]]}, "structure_after_relaxing": {"cell_A": [[7.682, 0.0, 0.0], [0.0, 7.682, 0.0], [0.0, 0.0, 11.312]], "symbols": ["Si", "Ge", "Ge", "Ge", "Ge", "Ge", "Si", "Ge", "Si", "Ge", "Si", "Ge", "Ge", "Ge", "Ge", "Ge", "Si", "Si", "Si", "Ge", "Ge", "Ge", "Ge", "Si", "Si", "Ge", "Ge", "Si", "Ge", "Si", "Ge", "Si"], "positions_A": [[-0.025, 0.002, 0.735], [1.931, -0.03, 2.095], [1.924, 1.925, 3.511], [-0.035, 1.922, 4.915], [0.006, 0.003, 6.367], [1.933, 0.028, 7.812], [1.95, 1.917, 9.237], [0.021, 1.92, 10.632], [0.003, 3.841, 0.717], [1.932, 3.872, 2.091], [1.949, 5.756, 3.531], [0.024, 5.759, 4.922], [-0.025, 3.837, 6.387], [1.932, 3.815, 7.813], [1.946, 5.766, 9.243], [-0.013, 5.763, 10.656], [3.866, 0.004, 0.688], [5.75, 0.023, 2.09], [5.756, 1.897, 3.484], [3.874, 1.922, 4.916], [3.835, -0.024, 6.333], [5.75, -0.008, 7.786], [5.731, 1.946, 9.206], [3.822, 1.92, 10.631], [3.839, 3.838, 0.671], [5.751, 3.815, 2.087], [5.733, 5.786, 3.507], [3.82, 5.758, 4.921], [3.866, 3.864, 6.354], [5.75, 3.848, 7.788], [5.735, 5.735, 9.213], [3.853, 5.763, 10.652]]}}, "second_layer": {"material": "Si0.6875Ge0.3125", "cell": "one special quasirandom structure of 32 atoms", "unstrained_a_by_Vegards_law_A": 5.5, "mean_strain_in_plane_percent": -1.24, "strain_along_growth_axis_percent": 0.69, "mean_tensile_stress_in_plane_GPa": -2.0, "mean_bond_lengths_A": {"Ge–Ge": 2.417, "Si–Ge": 2.381, "Si–Si": 2.345}, "band_gap_eV": {"HSE06": 0.94, "HSE06 with spin–orbit coupling": 0.896}, "HSE06_valleys_above_conduction_edge_eV": {"Δ": [0.0, 0.0, 0.15], "X": [0.12, 0.11, 0.25], "L": [0.8, 0.81, 0.81, 0.8], "Γ": [2.15]}, "splitting_of_top_two_valence_bands_from_its_parents_under_this_strain_eV": 0.064, "small_cells_own_highest_level_above_the_valence_edge_eV": -0.001, "structure_before_relaxing": {"cell_A": [[7.682, 0.0, 0.0], [0.0, 7.682, 0.0], [0.0, 0.0, 11.129]], "symbols": ["Si", "Si", "Ge", "Si", "Ge", "Si", "Si", "Si", "Si", "Si", "Si", "Si", "Si", "Ge", "Si", "Si", "Ge", "Si", "Ge", "Si", "Si", "Si", "Si", "Si", "Si", "Ge", "Ge", "Ge", "Ge", "Ge", "Si", "Si"], "positions_A": [[0.0, 0.0, 0.696], [1.92, 0.0, 2.087], [1.92, 1.92, 3.478], [0.0, 1.92, 4.869], [0.0, 0.0, 6.26], [1.92, 0.0, 7.651], [1.92, 1.92, 9.043], [0.0, 1.92, 10.434], [0.0, 3.841, 0.696], [1.92, 3.841, 2.087], [1.92, 5.762, 3.478], [0.0, 5.762, 4.869], [0.0, 3.841, 6.26], [1.92, 3.841, 7.651], [1.92, 5.762, 9.043], [0.0, 5.762, 10.434], [3.841, 0.0, 0.696], [5.762, 0.0, 2.087], [5.762, 1.92, 3.478], [3.841, 1.92, 4.869], [3.841, 0.0, 6.26], [5.762, 0.0, 7.651], [5.762, 1.92, 9.043], [3.841, 1.92, 10.434], [3.841, 3.841, 0.696], [5.762, 3.841, 2.087], [5.762, 5.762, 3.478], [3.841, 5.762, 4.869], [3.841, 3.841, 6.26], [5.762, 3.841, 7.651], [5.762, 5.762, 9.043], [3.841, 5.762, 10.434]]}, "structure_after_relaxing": {"cell_A": [[7.682, 0.0, 0.0], [0.0, 7.682, 0.0], [0.0, 0.0, 11.075]], "symbols": ["Si", "Si", "Ge", "Si", "Ge", "Si", "Si", "Si", "Si", "Si", "Si", "Si", "Si", "Ge", "Si", "Si", "Ge", "Si", "Ge", "Si", "Si", "Si", "Si", "Si", "Si", "Ge", "Ge", "Ge", "Ge", "Ge", "Si", "Si"], "positions_A": [[0.004, 0.001, 0.683], [1.889, -0.02, 2.068], [1.917, 1.92, 3.451], [0.005, 1.936, 4.865], [0.007, -0.003, 6.252], [1.94, 0.004, 7.65], [1.914, 1.896, 9.023], [0.007, 1.907, 10.388], [0.027, 3.84, 0.651], [1.919, 3.86, 2.045], [1.892, 5.761, 3.428], [0.029, 5.745, 4.845], [0.005, 3.844, 6.205], [1.888, 3.838, 7.645], [1.917, 5.787, 9.018], [0.003, 5.776, 10.384], [3.837, -0.004, 0.689], [5.793, 0.004, 2.048], [5.765, 1.894, 3.474], [3.836, 1.886, 4.861], [3.834, 0.021, 6.273], [5.742, 0.0, 7.646], [5.768, 1.901, 9.028], [3.833, 1.936, 10.369], [3.811, 3.844, 0.655], [5.76, 3.836, 2.023], [5.791, 5.785, 3.45], [3.811, 5.799, 4.839], [3.839, 3.821, 6.224], [5.796, 3.842, 7.639], [5.765, 5.783, 9.023], [3.837, 5.745, 10.363]]}}, "superlattice_before_relaxing": {"cell_A": [[7.682, 0.0, 0.0], [0.0, 7.682, 0.0], [0.0, 0.0, 33.581]], "symbols": ["Si", "Ge", "Ge", "Ge", "Ge", "Ge", "Si", "Ge", "Si", "Ge", "Si", "Ge", "Ge", "Ge", "Ge", "Ge", "Si", "Si", "Si", "Ge", "Ge", "Ge", "Ge", "Si", "Si", "Ge", "Ge", "Si", "Ge", "Si", "Ge", "Si", "Si", "Ge", "Ge", "Ge", "Si", "Ge", "Si", "Ge", "Si", "Si", "Si", "Ge", "Si", "Ge", "Ge", "Si", "Si", "Si", "Ge", "Si", "Ge", "Si", "Si", "Si", "Si", "Si", "Si", "Si", "Si", "Ge", "Si", "Si", "Ge", "Si", "Ge", "Si", "Si", "Si", "Si", "Si", "Si", "Ge", "Ge", "Ge", "Ge", "Ge", "Si", "Si", "Si", "Si", "Ge", "Si", "Si", "Si", "Si", "Si", "Ge", "Si", "Ge", "Si", "Si", "Ge", "Ge", "Ge"], "positions_A": [[7.657, 0.002, 0.735], [1.931, 7.652, 2.095], [1.924, 1.925, 3.511], [7.647, 1.922, 4.915], [0.006, 0.003, 6.367], [1.933, 0.028, 7.812], [1.95, 1.917, 9.237], [0.021, 1.92, 10.632], [0.003, 3.841, 0.717], [1.932, 3.872, 2.091], [1.949, 5.756, 3.531], [0.024, 5.759, 4.922], [7.657, 3.837, 6.387], [1.932, 3.815, 7.813], [1.946, 5.766, 9.243], [7.669, 5.763, 10.656], [3.866, 0.004, 0.688], [5.75, 0.023, 2.09], [5.756, 1.897, 3.484], [3.874, 1.922, 4.916], [3.835, 7.658, 6.333], [5.75, 7.674, 7.786], [5.731, 1.946, 9.206], [3.822, 1.92, 10.631], [3.839, 3.838, 0.671], [5.751, 3.815, 2.087], [5.733, 5.786, 3.507], [3.82, 5.758, 4.921], [3.866, 3.864, 6.354], [5.75, 3.848, 7.788], [5.735, 5.735, 9.213], [3.853, 5.763, 10.652], [7.657, 0.002, 12.047], [1.931, 7.652, 13.407], [1.924, 1.925, 14.823], [7.647, 1.922, 16.227], [0.003, 3.841, 12.029], [1.932, 3.872, 13.403], [1.949, 5.756, 14.843], [0.024, 5.759, 16.234], [3.866, 0.004, 12.0], [5.75, 0.023, 13.402], [5.756, 1.897, 14.796], [3.874, 1.922, 16.228], [3.839, 3.838, 11.983], [5.751, 3.815, 13.399], [5.733, 5.786, 14.819], [3.82, 5.758, 16.233], [0.004, 0.001, 17.651], [1.889, 7.662, 19.036], [1.917, 1.92, 20.419], [0.005, 1.936, 21.833], [0.007, 7.679, 23.22], [1.94, 0.004, 24.618], [1.914, 1.896, 25.991], [0.007, 1.907, 27.356], [0.027, 3.84, 17.619], [1.919, 3.86, 19.013], [1.892, 5.761, 20.396], [0.029, 5.745, 21.812], [0.005, 3.844, 23.173], [1.888, 3.838, 24.613], [1.917, 5.787, 25.986], [0.003, 5.776, 27.352], [3.837, 7.678, 17.657], [5.793, 0.004, 19.016], [5.765, 1.894, 20.442], [3.836, 1.886, 21.829], [3.834, 0.021, 23.241], [5.742, 0.0, 24.614], [5.768, 1.901, 25.996], [3.833, 1.936, 27.336], [3.811, 3.844, 17.623], [5.76, 3.836, 18.991], [5.791, 5.785, 20.418], [3.811, 5.799, 21.807], [3.839, 3.821, 23.192], [5.796, 3.842, 24.607], [5.765, 5.783, 25.991], [3.837, 5.745, 27.331], [0.004, 0.001, 28.726], [1.889, 7.662, 30.111], [1.917, 1.92, 31.494], [0.005, 1.936, 32.908], [0.027, 3.84, 28.695], [1.919, 3.86, 30.089], [1.892, 5.761, 31.472], [0.029, 5.745, 32.888], [3.837, 7.678, 28.732], [5.793, 0.004, 30.091], [5.765, 1.894, 31.517], [3.836, 1.886, 32.904], [3.811, 3.844, 28.699], [5.76, 3.836, 30.067], [5.791, 5.785, 31.493], [3.811, 5.799, 32.882]]}, "superlattice_after_relaxing": {"cell_A": [[7.682, 0.0, 0.0], [0.0, 7.682, 0.0], [0.0, 0.0, 33.581]], "symbols": ["Si", "Ge", "Ge", "Ge", "Ge", "Ge", "Si", "Ge", "Si", "Ge", "Si", "Ge", "Ge", "Ge", "Ge", "Ge", "Si", "Si", "Si", "Ge", "Ge", "Ge", "Ge", "Si", "Si", "Ge", "Ge", "Si", "Ge", "Si", "Ge", "Si", "Si", "Ge", "Ge", "Ge", "Si", "Ge", "Si", "Ge", "Si", "Si", "Si", "Ge", "Si", "Ge", "Ge", "Si", "Si", "Si", "Ge", "Si", "Ge", "Si", "Si", "Si", "Si", "Si", "Si", "Si", "Si", "Ge", "Si", "Si", "Ge", "Si", "Ge", "Si", "Si", "Si", "Si", "Si", "Si", "Ge", "Ge", "Ge", "Ge", "Ge", "Si", "Si", "Si", "Si", "Ge", "Si", "Si", "Si", "Si", "Si", "Ge", "Si", "Ge", "Si", "Si", "Ge", "Ge", "Ge"], "positions_A": [[7.672, -0.011, 0.692], [1.921, 7.654, 2.097], [1.913, 1.93, 3.506], [7.642, 1.923, 4.914], [0.006, 0.002, 6.365], [1.937, 0.028, 7.806], [1.951, 1.916, 9.234], [0.02, 1.919, 10.628], [0.006, 3.854, 0.67], [1.924, 3.87, 2.075], [1.945, 5.753, 3.522], [0.025, 5.757, 4.919], [7.655, 3.838, 6.386], [1.935, 3.813, 7.808], [1.948, 5.766, 9.242], [7.666, 5.762, 10.654], [3.855, 0.02, 0.708], [5.766, 0.015, 2.068], [5.769, 1.897, 3.458], [3.881, 1.923, 4.892], [3.837, 7.66, 6.318], [5.747, 7.673, 7.781], [5.728, 1.947, 9.202], [3.822, 1.921, 10.63], [3.84, 3.824, 0.675], [5.763, 3.826, 2.068], [5.738, 5.788, 3.498], [3.82, 5.758, 4.907], [3.868, 3.862, 6.34], [5.746, 3.848, 7.783], [5.731, 5.733, 9.21], [3.854, 5.761, 10.654], [7.651, 0.002, 12.046], [1.932, 7.649, 13.393], [1.923, 1.914, 14.815], [7.66, 1.914, 16.241], [0.002, 3.838, 12.028], [1.929, 3.871, 13.406], [1.945, 5.765, 14.837], [0.023, 5.765, 16.24], [3.87, 0.005, 11.998], [5.748, 0.027, 13.413], [5.755, 1.898, 14.816], [3.86, 1.933, 16.242], [3.838, 3.836, 11.987], [5.752, 3.808, 13.402], [5.733, 5.78, 14.818], [3.816, 5.746, 16.227], [0.003, -0.001, 17.651], [1.886, 7.663, 19.034], [1.92, 1.92, 20.421], [0.003, 1.936, 21.83], [0.007, 7.682, 23.225], [1.94, 0.006, 24.623], [1.914, 1.895, 25.997], [0.009, 1.905, 27.361], [0.022, 3.839, 17.637], [1.922, 3.859, 19.012], [1.888, 5.761, 20.396], [0.032, 5.745, 21.821], [0.005, 3.842, 23.176], [1.887, 3.837, 24.619], [1.917, 5.788, 25.992], [0.004, 5.78, 27.357], [3.835, 7.646, 17.659], [5.793, -0.008, 19.013], [5.76, 1.891, 20.435], [3.837, 1.884, 21.833], [3.833, 0.022, 23.247], [5.742, 0.002, 24.62], [5.768, 1.901, 26.003], [3.833, 1.938, 27.342], [3.813, 3.87, 17.62], [5.755, 3.846, 18.997], [5.794, 5.787, 20.432], [3.807, 5.802, 21.811], [3.838, 3.82, 23.196], [5.797, 3.842, 24.613], [5.765, 5.784, 25.997], [3.837, 5.745, 27.338], [0.005, 0.003, 28.738], [1.894, 7.663, 30.12], [1.915, 1.922, 31.502], [0.01, 1.919, 32.932], [0.031, 3.841, 28.692], [1.913, 3.862, 30.096], [1.894, 5.762, 31.482], [0.023, 5.765, 32.895], [3.838, 7.681, 28.737], [5.79, 0.01, 30.1], [5.77, 1.902, 31.53], [3.834, 1.914, 32.914], [3.809, 3.844, 28.707], [5.768, 3.833, 30.063], [5.794, 5.782, 31.487], [3.821, 5.77, 32.888]]}, "run_times": ["r²SCAN+rVV10 relaxation of a strained layer in VASP, 2 runs (32 atoms): 845 to 1,713 s each on 16 vCPUs (AMD EPYC).", "r²SCAN and HSE06 levels of a strained layer in VASP, 2 runs (32 atoms): 1,173 to 2,712 s each on 16 vCPUs (AMD EPYC).", "r²SCAN levels of a strained layer, without and with spin–orbit coupling, in VASP, 2 runs (32 atoms): 397 to 920 s each on 16 vCPUs (AMD EPYC, Intel Xeon).", "r²SCAN relaxation of the superlattice in VASP (96 atoms): 472 s on 60 vCPUs (Intel Xeon)."]}